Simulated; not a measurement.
{"material": "Y(0001) on NaCl(110) (rock salt structure)", "family": "metal films on oxides and halides", "design": {"metal": "Y(0001)", "substrate": "NaCl(110)"}, "interface": "Y(0001) on NaCl(110) (rock salt structure)", "metal_structure": "hcp", "model": "A clean film on a clean face, at 0 K. It is strained to a common cell with at least six of its atoms to a layer, and never to a smaller one or a multiple of that, even where the two lattices match, so it usually meets the face at many different sites. The work of adhesion is the work to part them, or twice the metal's surface energy if that is less. The contact angle follows from it by the Young–Dupré equation.", "method": "r²SCAN+rVV10 with PAW at 450 eV, in the DFT code. The learned potential PET-MAD searched for the face's reconstruction and the film's placing, and DFT relaxed the lowest that it found, with the ceramic's lower half held and the film's outer layers rigid. There is no dipole correction. Each material's crystal and surface energy, and an insulator's band edges, were calculated once beforehand, and aren't among this design's timed runs.", "check_against_measurements": {"summary": "The work of adhesion was compared with published wetting, mostly read at second hand (Harding 1970, Ogino 1973, Li 1992, Gladkikh 2015, and others). Nearly all is of liquid drops, whose works were divided by 0.78, the median ratio of the liquids' measured tensions to the calculated surface energies. On 46 pairs, changes were 0.73 J/m² off, against 0.84 for predicting none, but changes of substrate alone were no better than predicting none, and Fe, Co and Ni on silica came out about 1 J/m² too low. So the least change is supported only for a change of metal. A single contact angle, fitted to all pairs, does better, at 0.60. Pairs that reacted in the laboratory were left out, though some are allowed here, such as Ti on MgO. The angle was not scored, and the height and the barrier are unchecked. Three pairs that were found later, on Y₂O₃ and BaTiO₃, were missed by 0.4 to 0.6 J/m², and leave those figures nearly as they are. Only 16 of the listed crystals were compared, so the rest are unchecked, as are films of Sb, Bi and compounds.", "properties": {"work of adhesion": {"bar": "missed, with an error in a change of 0.73 J/m² where at most 0.45 was allowed, and 73% of signs right where 80% were needed", "least_change_taken_as_resolved": "0.8 J/m²"}}, "failed": {"a work of adhesion's change between two substrates": "an error in a change of 0.68 J/m², against a bar of 0.45 and 0.60 for predicting no change"}}, "work_of_adhesion_J_per_m2": 0.73, "work_to_part_J_per_m2": 0.73, "work_to_part_before_sides_relax_J_per_m2": 0.84, "work_to_part_by_PET_MAD_J_per_m2": 0.64, "given_back_as_sides_relax_J_per_m2": {"film": 0.05, "ceramic": 0.06}, "contact_angle_degrees": 113, "metal_surface_energy_J_per_m2": 1.21, "ceramic_surface_energy_mean_of_both_faces_J_per_m2": 0.47, "first_layer_above_highest_ceramic_atom_angstrom": 2.28, "first_layer_to_nearest_ceramic_atom": {"Y–Na": {"least_angstrom": 3.48, "mean_angstrom": 3.62, "film_atoms": 11, "film_atoms_near_the_least": 11, "near_means_within_angstrom": 0.35}, "Y–Cl": {"least_angstrom": 2.77, "mean_angstrom": 3.39, "film_atoms": 11, "film_atoms_near_the_least": 7, "near_means_within_angstrom": 0.35}}, "in_the_top_angstrom_of_a_cell_of_the_bare_face": "1 Cl and 1 Na", "area_angstrom2": 131.5, "film_principal_strains": [0.0464, -0.0187], "angle_as_laid_between_film_shortest_in_plane_bond_and_face_shortest_repeat_degrees": 8.0, "k_mesh": [3, 2, 1], "electron_barrier_with_HSE06_edges_eV": 1.24, "ceramic_HSE06_gap_on_its_mesh_eV": 6.65, "barrier_range_over_the_middle_atoms_eV": 0.46, "barrier_definition": "The bulk's HSE06 conduction edge, lined up on the electrostatic potential at the slab's middle atoms, less the slab's r²SCAN+rVV10 Fermi level. The range is the span of those atoms' line-ups. That span is between single sites of a thin, relaxed slab, and isn't the mean's error. In 173 test designs the innermost atoms alone moved the mean by at most about 0.25 eV.", "bulk_HSE06_and_r2SCAN_edges_seconds_on_16_CPUs": 3, "structure_relaxed_by_PET_MAD": {"cell_angstrom": [[7.873, 5.567, 0.0], [-7.873, 11.134, 0.0], [0.0, 0.0, 30.411]], "elements": ["Na", "Na", "Na", "Na", "Na", "Na", "Cl", "Cl", "Cl", "Cl", "Cl", "Cl", "Na", "Na", "Na", "Na", "Na", "Na", "Cl", "Cl", "Cl", "Cl", "Cl", "Cl", "Na", "Na", "Na", "Na", "Na", "Na", "Cl", "Cl", "Cl", "Cl", "Cl", "Cl", "Na", "Na", "Na", "Na", "Na", "Na", "Cl", "Cl", "Cl", "Cl", "Cl", "Cl", "Na", "Na", "Na", "Na", "Na", "Na", "Cl", "Cl", "Cl", "Cl", "Cl", "Cl", "Y", "Y", "Y", "Y", "Y", "Y", "Y", "Y", "Y", "Y", "Y", "Y", "Y", "Y", "Y", "Y", "Y", "Y", "Y", "Y", "Y", "Y", "Y", "Y", "Y", "Y", "Y", "Y", "Y", "Y", "Y", "Y", "Y", "Y", "Y", "Y", "Y", "Y", "Y", "Y", "Y", "Y", "Y", "Y"], "positions_angstrom": [[-1.974, 8.356, 5.679], [-1.974, 13.923, 5.679], [1.963, 2.788, 5.679], [1.963, 8.356, 5.679], [1.963, 13.923, 5.679], [5.9, 8.356, 5.679], [-1.961, 5.567, 5.5], [-1.961, 11.134, 5.5], [-5.898, 11.134, 5.5], [1.975, 5.567, 5.5], [1.975, 11.134, 5.5], [5.912, 5.567, 5.5], [-3.927, 5.57, 7.423], [-3.927, 11.137, 7.423], [-7.864, 11.137, 7.423], [0.01, 5.57, 7.423], [0.01, 11.137, 7.423], [3.946, 5.57, 7.423], [-3.937, 8.351, 7.505], [3.936, 2.784, 7.505], [-0.0, 2.784, 7.505], [-0.0, 8.351, 7.505], [-0.0, 13.918, 7.505], [3.936, 8.351, 7.505], [-1.968, 8.351, 9.481], [-1.968, 13.918, 9.481], [1.968, 2.784, 9.481], [1.968, 8.351, 9.481], [-5.905, 8.351, 9.481], [-1.968, 2.784, 9.481], [-1.968, 5.567, 9.481], [-1.968, 11.134, 9.481], [-5.905, 11.134, 9.481], [1.968, 5.567, 9.481], [1.968, 11.134, 9.481], [5.905, 5.567, 9.481], [3.881, 11.123, 11.362], [-3.935, 11.129, 11.389], [7.874, 5.571, 11.4], [0.053, 5.571, 11.404], [0.001, 11.122, 11.415], [3.948, 5.582, 11.426], [-3.929, 8.291, 11.501], [3.938, 2.808, 11.498], [0.011, 2.836, 11.494], [-0.026, 8.317, 11.473], [0.014, 13.897, 11.505], [3.977, 8.381, 11.469], [-2.002, 8.436, 13.395], [-1.966, 13.909, 13.355], [1.992, 2.728, 13.39], [1.973, 8.35, 13.296], [-5.909, 8.361, 13.39], [-1.926, 2.712, 13.391], [-1.816, 5.542, 14.188], [-1.98, 11.146, 13.469], [-5.893, 11.119, 13.421], [2.076, 5.639, 13.664], [1.984, 11.063, 13.603], [5.96, 5.564, 13.518], [2.0, 16.78, 16.196], [-0.097, 13.756, 16.69], [5.604, 16.333, 16.216], [0.514, 20.195, 16.627], [-1.617, 17.24, 16.238], [4.116, 19.751, 16.676], [-0.853, 23.854, 16.436], [-3.007, 20.82, 16.434], [2.673, 23.306, 16.269], [-4.356, 24.477, 16.668], [-6.552, 21.396, 16.25], [2.162, 18.871, 19.261], [0.024, 15.918, 19.176], [5.77, 18.384, 19.255], [0.754, 22.444, 19.161], [-1.446, 19.393, 19.216], [-3.56, 16.397, 19.16], [-0.71, 26.027, 19.14], [-2.796, 22.934, 19.2], [-5.027, 19.916, 19.145], [3.597, 15.429, 19.19], [-6.38, 23.438, 19.235], [1.986, 16.773, 22.069], [-0.162, 13.736, 22.069], [5.564, 16.266, 22.069], [0.554, 20.315, 22.069], [-1.593, 17.279, 22.069], [4.133, 19.809, 22.069], [-0.877, 23.858, 22.069], [-3.024, 20.822, 22.069], [2.702, 23.352, 22.069], [-4.456, 24.364, 22.069], [-6.603, 21.328, 22.069], [2.224, 18.966, 24.911], [0.077, 15.929, 24.911], [5.803, 18.46, 24.911], [0.793, 22.508, 24.911], [-1.354, 19.472, 24.911], [-3.502, 16.435, 24.911], [-0.639, 26.051, 24.911], [-2.786, 23.015, 24.911], [-4.933, 19.978, 24.911], [3.656, 15.423, 24.911], [-6.365, 23.521, 24.911]]}, "structure_relaxed_by_DFT": {"cell_angstrom": [[7.873, 5.567, 0.0], [-7.873, 11.134, 0.0], [0.0, 0.0, 30.411]], "elements": ["Na", "Na", "Na", "Na", "Na", "Na", "Cl", "Cl", "Cl", "Cl", "Cl", "Cl", "Na", "Na", "Na", "Na", "Na", "Na", "Cl", "Cl", "Cl", "Cl", "Cl", "Cl", "Na", "Na", "Na", "Na", "Na", "Na", "Cl", "Cl", "Cl", "Cl", "Cl", "Cl", "Na", "Na", "Na", "Na", "Na", "Na", "Cl", "Cl", "Cl", "Cl", "Cl", "Cl", "Na", "Na", "Na", "Na", "Na", "Na", "Cl", "Cl", "Cl", "Cl", "Cl", "Cl", "Y", "Y", "Y", "Y", "Y", "Y", "Y", "Y", "Y", "Y", "Y", "Y", "Y", "Y", "Y", "Y", "Y", "Y", "Y", "Y", "Y", "Y", "Y", "Y", "Y", "Y", "Y", "Y", "Y", "Y", "Y", "Y", "Y", "Y", "Y", "Y", "Y", "Y", "Y", "Y", "Y", "Y", "Y", "Y"], "positions_angstrom": [[-1.974, 8.356, 5.679], [-1.974, 13.923, 5.679], [1.963, 2.788, 5.679], [1.963, 8.356, 5.679], [1.963, 13.923, 5.679], [5.9, 8.356, 5.679], [-1.961, 5.567, 5.5], [-1.961, 11.134, 5.5], [-5.898, 11.134, 5.5], [1.975, 5.567, 5.5], [1.975, 11.134, 5.5], [5.912, 5.567, 5.5], [-3.927, 5.57, 7.423], [-3.927, 11.137, 7.423], [-7.864, 11.137, 7.423], [0.01, 5.57, 7.423], [0.01, 11.137, 7.423], [3.946, 5.57, 7.423], [-3.937, 8.351, 7.505], [3.936, 2.784, 7.505], [-0.0, 2.784, 7.505], [-0.0, 8.351, 7.505], [-0.0, 13.918, 7.505], [3.936, 8.351, 7.505], [-1.968, 8.351, 9.481], [-1.968, 13.918, 9.481], [1.968, 2.784, 9.481], [1.968, 8.351, 9.481], [-5.905, 8.351, 9.481], [-1.968, 2.784, 9.481], [-1.968, 5.567, 9.481], [-1.968, 11.134, 9.481], [-5.905, 11.134, 9.481], [1.968, 5.567, 9.481], [1.968, 11.134, 9.481], [5.905, 5.567, 9.481], [3.904, 11.13, 11.483], [-3.934, 11.137, 11.418], [7.859, 5.568, 11.426], [0.043, 5.57, 11.528], [0.019, 11.131, 11.465], [3.925, 5.571, 11.48], [-3.948, 8.299, 11.424], [3.95, 2.806, 11.44], [0.019, 2.838, 11.429], [-0.018, 8.313, 11.412], [-0.001, 13.902, 11.435], [3.968, 8.381, 11.409], [-2.022, 8.422, 13.333], [-1.956, 13.916, 13.411], [2.022, 2.732, 13.388], [1.979, 8.351, 13.27], [-5.942, 8.382, 13.395], [-1.907, 2.752, 13.341], [-1.878, 5.565, 14.095], [-1.963, 11.141, 13.354], [-5.896, 11.13, 13.303], [2.045, 5.6, 13.621], [1.984, 11.088, 13.546], [5.943, 5.577, 13.4], [1.968, 16.76, 16.069], [-0.109, 13.78, 16.694], [5.582, 16.341, 16.095], [0.526, 20.136, 16.614], [-1.653, 17.216, 16.125], [4.129, 19.706, 16.684], [-0.878, 23.92, 16.39], [-3.001, 20.768, 16.416], [2.647, 23.352, 16.239], [-4.374, 24.521, 16.614], [-6.564, 21.37, 16.189], [2.145, 18.826, 19.268], [0.005, 15.915, 19.142], [5.768, 18.337, 19.262], [0.722, 22.421, 19.123], [-1.474, 19.34, 19.223], [-3.586, 16.374, 19.116], [-0.716, 26.001, 19.113], [-2.808, 22.916, 19.171], [-5.037, 19.891, 19.155], [3.584, 15.425, 19.154], [-6.378, 23.404, 19.21], [1.993, 16.786, 22.018], [-0.154, 13.749, 22.018], [5.572, 16.28, 22.018], [0.562, 20.328, 22.018], [-1.586, 17.292, 22.018], [4.14, 19.822, 22.018], [-0.87, 23.871, 22.018], [-3.017, 20.835, 22.018], [2.709, 23.365, 22.018], [-4.449, 24.377, 22.018], [-6.596, 21.341, 22.018], [2.232, 18.979, 24.861], [0.084, 15.942, 24.861], [5.81, 18.473, 24.861], [0.8, 22.522, 24.861], [-1.347, 19.485, 24.861], [-3.494, 16.448, 24.861], [-0.631, 26.064, 24.861], [-2.779, 23.028, 24.861], [-4.926, 19.991, 24.861], [3.663, 15.436, 24.861], [-6.357, 23.534, 24.861]]}, "notes_on_the_results": {"warnings": ["The ceramic's top, from which the height is taken, is at its highest Cl, and 0.66 Å above the bare face's. Of the atoms in its outer 1 Å, 3 of 6 Cl have risen by 0.12 to 0.72 Å, 3 of 6 Na have risen by 0.11 to 0.14 Å and 1 of 6 Cl has sunk by 0.14 Å. The rest have kept their heights within 0.1 Å."]}, "run_times": ["search of a film's placings with PET-MAD (104 atoms): 82 s on 16 vCPUs (AMD EPYC).", "r²SCAN+rVV10 relaxation of a slab, 5 runs (44 to 104 atoms): 30 to 344 s each on 16 vCPUs (AMD EPYC).", "r²SCAN+rVV10 levels of a slab (104 atoms): 73 s on 16 vCPUs (AMD EPYC)."]}